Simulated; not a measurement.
{"formula": "CoRhGe", "space_group": "P4/nmm", "property": "band gap", "method": {"name": "HSE06, without phonons or spin–orbit coupling", "program": "dft", "known_error": "In our tests HSE06 closed several narrow gaps, of up to 0.3 eV, and an optical one of 0.75 eV. A zero can also be false where the real crystal has a lower symmetry."}, "notes": ["The remaining notes are on the crystal's structure and ground state.", "r²SCAN puts the magnetic metals Cr, Fe and Co too low in energy beside many of their compounds, so one that has been made can seem unstable, most of all where that element is among its competing phases.", "r²SCAN can give a metal moments that are too large, or that the real one lacks, and can choose the wrong order."], "caution": "The crystal's structure or ground state is in some doubt; see the notes after the results.", "structure": {"origin_choice": 2, "cell": {"a": 3.537, "c": 6.373}, "sites": [["Co", "2a", 0.75, 0.25, 0], ["Rh", "2c", 0.25, 0.25, 0.3493], ["Ge", "2c", 0.25, 0.25, 0.73]], "relaxed_in": "r²SCAN", "starting_structure": "a calculated one from the Alexandria database"}, "values": {"band_gap_eV": 0.0}, "ground_state": {"method": "r²SCAN", "program": "dft", "energy_above_hull_meV_per_atom": 104, "band_gap_eV": 0.0, "magnetic_order": "ferromagnetic", "kind_of_order_is_decided_in_this_method": false}, "notes_on_the_results": {"notes": ["Neither spin has a gap at the Fermi level in HSE06.", "The remaining notes are on the crystal's structure and ground state.", "The magnetic order is undecided, since an order that lay near or below parallel spins in rougher runs has no final run on this structure.", "A distortion to a lower symmetry strains the crystal by up to 0.5% and shifts atoms by up to 0.06 Å, which is averaged out in the structure that is given."]}, "run_times": {"this_property": ["HSE06 single point with band energies (12 atoms, 128 k-points, bands at 5 k-points, spin-polarised): 2.3 min on 16 vCPUs (AMD EPYC).", "HSE06 single point (12 atoms, 128 k-points, spin-polarised): 98 s on 16 vCPUs (AMD EPYC).", "Together these used 63 vCPU-minutes."]}}